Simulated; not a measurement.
{"formula": "Na2Ba6Si4O15", "space_group": "P2_1/c", "property": "Bader charges", "method": {"name": "r²SCAN, with Bader's analysis of the density", "program": "our DFT code", "known_error": "In our tests on over 100 crystals, our DFT code's and VASP's mean charges of an element differed by 0.01 e in the median, and by about 0.3 e at most, in perchlorates, where our DFT code's match a calculation with all the electrons."}, "notes": ["Sites are numbered by element in the order of the structure's list, and are given only where an element's atoms differ by 0.05 e or more.", "A Bader charge is not an oxidation state: in a salt it's usually smaller, and in an alloy it also counts how the atoms share the space.", "Our own script averages the atoms' charges, and gives any maximum of the density on a bond between two like atoms of a non-metal or metalloid to those atoms.", "The remaining notes are on the crystal's structure and ground state.", "The gap in r²SCAN is typically 20 to 30% too narrow, by our tests."], "values": {"mean_charges_e": {"Na": 0.88, "Ba": 1.61, "Si": 3.29, "O": -1.64}, "charges_of_unlike_sites_e": {"O1": -1.71, "O2": -1.63, "O3": -1.63, "O4": -1.63, "O5": -1.64, "O6": -1.63, "O7": -1.63, "O8": -1.63}, "mean_basin_volumes_Å3": {"Na": 7.8, "Ba": 23.7, "Si": 2.8, "O": 16.2}}, "structure": {"cell": {"a": 9.537, "b": 7.864, "c": 11.515, "beta": 107.63}, "sites": [["Na", "4e", 0.3216, 0.2484, 0.3308], ["Ba", "4e", 0.0027, 0.505, 0.7748], ["Ba", "4e", 0.3326, 0.5213, 0.5836], ["Ba", "4e", 0.341, 0.0051, 0.5857], ["Si", "4e", 0.0363, 0.2098, 0.0096], ["Si", "4e", 0.3786, 0.7441, 0.3446], ["O", "2a", 0, 0, 0], ["O", "4e", 0.1182, 0.6914, 0.0264], ["O", "4e", 0.133, 0.2458, 0.9187], ["O", "4e", 0.1369, 0.2427, 0.1483], ["O", "4e", 0.2825, 0.5695, 0.3245], ["O", "4e", 0.2898, 0.5756, 0.8177], ["O", "4e", 0.487, 0.747, 0.487], ["O", "4e", 0.4869, 0.7369, 0.2564]], "relaxed_in": "r²SCAN", "starting_structure": "a calculated one from the Materials Project"}, "ground_state": {"method": "r²SCAN", "program": "our DFT code", "energy_above_hull_meV_per_atom": 0, "magnetic_order": "none"}, "run_times": {"this_property": ["Our DFT code, r²SCAN single point with Bader charges (54 atoms, 48 k-points): 48 s on 16 vCPUs (AMD EPYC)."]}}